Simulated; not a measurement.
{"formula": "Cs2PbO3", "space_group": "Cmcm", "property": "Bader charges", "method": {"name": "r²SCAN, with Bader's analysis of the density", "program": "our DFT code", "known_error": "In our tests on over 100 crystals, our DFT code's and VASP's mean charges of an element differed by 0.01 e in the median, and by about 0.3 e at most, in perchlorates, where our DFT code's match a calculation with all the electrons."}, "notes": ["A Bader charge is not an oxidation state: in a salt it's usually smaller, and in an alloy it also counts how the atoms share the space.", "Our own script averages the atoms' charges, and gives any maximum of the density on a bond between two like atoms of a non-metal or metalloid to those atoms.", "The values leave out spin–orbit coupling.", "The remaining notes are on the crystal's structure and ground state.", "The gap in r²SCAN is typically 20 to 30% too narrow, by our tests."], "structure": {"cell": {"a": 11.377, "b": 7.846, "c": 6.087}, "sites": [["Cs", "8g", 0.1627, 0.146, 0.25], ["Pb", "4c", 0, 0.5888, 0.25], ["O", "4c", 0, 0.8489, 0.25], ["O", "8e", 0.3757, 0, 0]], "relaxed_in": "r²SCAN", "starting_structure": "a calculated one from the Materials Project"}, "values": {"mean_charges_e": {"Cs": 0.84, "Pb": 1.91, "O": -1.2}, "mean_basin_volumes_Å3": {"Cs": 33.6, "Pb": 16.8, "O": 17.3}}, "ground_state": {"method": "r²SCAN", "program": "our DFT code", "energy_above_hull_meV_per_atom": 0, "magnetic_order": "none"}, "notes_on_the_results": {"notes": ["The remaining notes are on the crystal's structure and ground state.", "The crystal's relaxation began in space group Cmc2_1 with 12 atoms in the primitive cell, and ended within 0.03 Å of the higher symmetry of space group Cmcm."]}, "run_times": {"this_property": ["Our DFT code, r²SCAN single point with Bader charges (12 atoms, 144 k-points): 21 s on 4 vCPUs (AMD EPYC)."]}}